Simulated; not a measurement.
{"formula": "SrWO4", "space_group": "I4_1/a", "property": "an insulator's quasiparticle gap, as photoemission measures it", "method": {"name": "G₀W₀, starting from the crystal as relaxed in r²SCAN", "program": "dft", "settings": {"start": "PBE"}, "as_run": ["G₀W₀ from PBE, by the DFT code, on the structure that r²SCAN relaxed in the DFT code, with the screening's full dependence on frequency and without spin–orbit coupling or phonons."], "by_quantity": ["band gap, least direct gap: G₀W₀ from PBE"], "in_general": "One step of many-body perturbation theory corrects a starting functional's band edges for screened exchange and correlation. Excitons, phonons and spin–orbit coupling, which usually lower absorption edges, are left out. Started from r²SCAN it averaged 0.1 eV above 24 simple solids' measured gaps, and started from HSE06 0.3, scattering by 0.2. From r²SCAN, shallow filled d levels left gaps too narrow, by 1.4 eV in CuCl and 0.5 in ZnO, probably partly because our basis is incomplete. The DFT code calculates the quasiparticle levels. Our own scripts extrapolate them in plane waves and k-points, interpolate the corrections onto the crystal's denser bands, and for heavy atoms may estimate spin–orbit coupling from its effect in r²SCAN.", "caveats": ["One step of GW depends on its start. From PBE it usually leaves gaps too narrow, most with shallow filled d levels, or where it more than doubles PBE's gap."]}, "notes": ["G₀W₀ from PBE, by the DFT code, on the structure that r²SCAN relaxed in the DFT code, with the screening's full dependence on frequency and without spin–orbit coupling or phonons."], "caution": "Some of these results are doubtful; see the notes after them.", "structure": {"origin_choice": 2, "cell": {"a": 5.431, "c": 11.93}, "sites": [["Sr", "4a", 0, 0.25, 0.125], ["W", "4b", 0, 0.25, 0.625], ["O", "16f", 0.1411, 0.015, 0.7076]], "relaxed_in": "r²SCAN", "starting_structure": "a calculated one from the Materials Project"}, "values": {"band_gap_by_G₀W₀_from_PBE_in_eV": 6.84, "least_direct_gap_by_G₀W₀_from_PBE_in_eV": 6.84, "excess_of_the_least_direct_gap_over_the_band_gap_by_G₀W₀_from_PBE_in_eV": 0}, "notes_on_the_results": {"notes": ["Band gap by G₀W₀: 6.84 eV, direct, at Γ. Other k-points, in another valley or along a flat band, lie so near an edge in energy that whether the gap is direct is too close to tell. Taken at face value, the valence band is 0.03 eV lower at a point near k = (0, 0, 0.5) than at Γ, and the conduction band is 0.02 eV higher at a point near k = (0, 0, 0.5) than at Γ. Here k is in the reciprocal axes of the conventional cell.", "In PBE, G₀W₀'s two edge states lie 4.54 eV apart. With bare exact exchange in place of PBE's exchange and correlation they would lie 15.2 eV apart, so screening takes back 8.3 eV. The quasiparticles' weights Z are 0.76 at the top and 0.81 at the bottom.", "Convergence: 32 k-points, with the screening and the empty bands cut off at 100 eV, give an unconverged 6.70 eV. Extrapolating the mesh, from 16 and 32 points, changes that by 0.00 eV. Extrapolating the basis, by runs with harder PAW files and cutoffs of up to 260 eV on a coarser mesh, and by a remainder that is fitted to higher cutoffs in small cells, changes it by +0.14 eV. The numerical error is about ±0.07 eV, mostly from the basis.", "Spin–orbit coupling narrows r²SCAN's gap by 0.05 eV."], "on_the_method": {"caveats": ["The numerical error is about ±0.07 eV, mostly from the basis."], "uncertainty_of_the_calculation": {"band gap": "0.07 eV"}}}, "run_times": {"this_calculation": ["G₀W₀@PBE quasiparticle energies with their ground state, 5 runs (12 atoms): from 26 s (4 k-points, 448 bands, 100 eV screening cutoff) to 3.2 min (32 k-points, 448 bands, 100 eV screening cutoff) on 4 vCPUs (AMD EPYC), summing to 7.7 min.", "G₀W₀@PBE quasiparticle energies with their ground state (12 atoms, 4 k-points, 1,737 bands, 260 eV screening cutoff): 7.2 min on 16 vCPUs (Intel Xeon).", "r²SCAN single point with band energies (12 atoms, 75 k-points, bands at 5 k-points): 11 s on 4 vCPUs (Intel Xeon).", "r²SCAN+SOC single point with band energies (12 atoms, 75 k-points, with a search for the band edges over many further k-points): 35 s on 16 vCPUs (Intel Xeon).", "Together these used 2.6 vCPU-hours."]}}